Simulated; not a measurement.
{"formula": "BaYb2CuO5", "space_group": "Pnma", "property": "the thermal expansion, the Grüneisen parameter, and the volume and bulk modulus when warm", "method": {"name": "quasi-harmonic phonons, starting from the crystal as relaxed in r²SCAN", "program": "The DFT code; the learned potential PET-OMat", "settings": {"functional": "r2SCAN", "axes": false}, "run_in": "r²SCAN", "in_general": "Phonons at a few wavevectors are calculated with the crystal pulled and pushed, after relaxing it in the chosen functional. Grüneisen's relation gives the expansion, at the volume of 0 K. Further anharmonicity and magnetic disorder are left out. For 50 simple crystals at 300 K, PBEsol and r²SCAN were typically 5–10% off measurement, and one time in ten a quarter off (Adachi, 2009; Corruccini and Gniewek, 1961; others). The DFT code gives the forces and stresses. Our own scripts take the compliance and the phonons by finite differences, and sum over the modes. Learned potentials, on structures that they relaxed, usually guide the choice of wavevectors and swelling."}, "structure": {"cell": {"a": 12.027, "b": 5.596, "c": 7.081}, "sites": [["Ba", "4c", 0.0959, 0.25, 0.0689], ["Yb", "4c", 0.213, 0.25, 0.6152], ["Yb", "4c", 0.4264, 0.25, 0.8961], ["Cu", "4c", 0.3391, 0.25, 0.2819], ["O", "4c", 0.399, 0.25, 0.5837], ["O", "8d", 0.0682, 0.5052, 0.663], ["O", "8d", 0.2284, 0.0035, 0.3575]], "relaxed_in": "r²SCAN", "starting_structure": "a measured one from the Crystallography Open Database"}, "values": {"mean_linear_thermal_expansion_at_300_K_by_r²SCAN_in_10⁻⁶/K": null, "mean_linear_thermal_expansion_from_300_to_1000_K_by_r²SCAN_in_10⁻⁶/K": null, "mean_Grüneisen_parameter_at_300_K_by_r²SCAN": null, "thermal_pressure_coefficient_at_300_K_by_r²SCAN_in_MPa/K": null, "Reuss_bulk_modulus_at_300_K_by_r²SCAN_in_GPa": null, "heat_capacity_at_constant_pressure_at_300_K_by_r²SCAN_in_J/(K·mol_of_atoms)": null, "volume_at_300_K_with_vibrations_by_r²SCAN_in_Å³_per_atom": null, "mean_linear_thermal_expansion_at_300_K_in_the_full_quasi-harmonic_approximation_by_r²SCAN_in_10⁻⁶/K": null, "share_of_the_positive_part_of_the_expansion_at_300_K_that_modes_with_a_negative_Grüneisen_parameter_cancel_by_r²SCAN_in_%": null}, "notes_on_the_results": {"notes": ["Thermal expansion, quasi-harmonic to first order, in the DFT code with r²SCAN. The expansion isn't settled, since in at least one of its runs a moment ended 1.8 μB from its value in the relaxed crystal, because either the moments are delicate or that run settled in another magnetic state."]}, "run_times": {"this_calculation": ["The learned potential PET-OMat, relaxation, and quasi-harmonic phonons in supercells (36-atom unit cell): 78 s on 16 vCPUs (AMD EPYC).", "r²SCAN single point, with its SCF unconverged, 17 runs (36 atoms, 120 k-points, spin-polarised): 8.4 to 25 min each on 16 vCPUs, summing to 4.2 h.", "r²SCAN single point, 32 runs (36 atoms, 120 k-points, spin-polarised): 6.8 to 18 min each on 16 vCPUs, summing to 5.6 h.", "r²SCAN single point, 7 runs (36 atoms, 120 k-points, spin-polarised): 5.0 to 29 min each on 32 vCPUs, summing to 94 min.", "Together these used 208 vCPU-hours."]}}